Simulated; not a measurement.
{"formula": "Ni9Ge4B2", "space_group": "I-42m", "property": "relaxed structure and formation energy", "method": {"name": "r²SCAN", "program": "dft", "known_error": "On alloys and other crystals with few anions or none in our tests, it missed measured formation enthalpies by 0.05 eV per atom and volumes by 1.5% on average. Its competing phases and elements may have used any of our builds. Put on one zero, their energies agreed within 0.13 meV per atom in nine of ten, but about one magnetic run in fifty ended in another state."}, "notes": ["A learned potential took the relaxation's first steps, and DFT finished it. No distortion of lower symmetry was looked for, except any that an order of spins or orbitals brings, so the crystal may be unstable against one.", "The hull is built from a list of measured and predicted phases of these elements, in the same method. Most of those were relaxed by a learned potential and then loosely by DFT, which in a few left the potential's cell as it was.", "In our tests the cohesive energies of 22 transition metals missed by 0.4 eV per atom on average, and a compound carries its elements' errors in proportion.", "The states at the Fermi level are averaged over about 0.1 eV.", "A label such as Ni1 counts that element's sites, in the structure's order.", "The formation energy is relative to ferromagnetic fcc Ni, diamond Ge and α-rhombohedral B.", "Our list of phases has no other structure of this formula, so none was compared."], "structure": {"cell": {"a": 8.724, "c": 4.285}, "sites": [["Ni", "2a", 0, 0, 0], ["Ni", "16j", 0.0773, 0.3024, 0.2485], ["Ge", "8i", 0.1544, 0.1544, 0.7081], ["B", "4c", 0, 0.5, 0]], "relaxed_in": "r²SCAN", "before_relaxation": {"source": "a calculated one, made by putting other elements into a structure from the Materials Project or the Crystallography Open Database and relaxing it with the learned potential PET-OMat", "space_group": "I-42m", "cell": {"a": 8.839, "c": 4.301}, "sites": [["Ni", "2a", 0, 0, 0], ["Ni", "16j", 0.0759, 0.303, 0.2474], ["Ge", "8i", 0.1551, 0.1551, 0.7101], ["B", "4c", 0, 0.5, 0]]}}, "values": {"formation_energy_eV_per_atom": -0.277, "energy_above_hull_meV_per_atom": 11, "cohesive_energy_eV_per_atom": 4.93, "band_gap_eV": 0.0, "states_at_fermi_level_per_eV_per_atom": 0.37, "unenhanced_sommerfeld_coefficient_mJ_per_K2_per_mol_of_atoms": 0.88, "density_g_per_cm3": 8.56, "volume_Å3_per_atom": 10.87, "magnetic_order": "none", "dimensions_of_bonding": 3, "is_polar": false, "nearest_neighbours_Å": {"Ni–B": 2.14, "Ni–Ge": 2.28}, "neighbours": {"Ni1": "4 Ge at 2.28 Å [tetrahedron]", "Ni2": "2 B at 2.14 Å (60° apart), 4 Ge at 2.38 to 2.74 Å and 7 Ni at 2.52 to 2.78 Å", "Ge": "9 Ni at 2.28 to 2.74 Å", "B": "8 Ni at 2.14 Å and 2 B at 2.14 Å"}, "shortest_distances_of_other_pairs_Å": {"Ge–Ge": 3.19}, "lowest_mixture_of_other_formulas": [{"formula": "Ni8Ge2B3", "space_group": "Pmmn", "share_of_atoms": 0.578, "formation_energy_eV_per_atom": -0.302, "structure_is_from": "the Materials Project"}, {"formula": "Ni3Ge2", "space_group": "Pnma", "share_of_atoms": 0.333, "formation_energy_eV_per_atom": -0.271, "structure_is_by_analogy": true}, {"formula": "NiGe", "space_group": "Pnma", "share_of_atoms": 0.089, "formation_energy_eV_per_atom": -0.263, "structure_is_from": "the Materials Project"}], "energy_above_that_mixture_meV_per_atom": 11}, "notes_on_the_results": {"notes": ["No lower state came from starting with parallel spins."]}, "run_times": {"relaxation_and_ground_state": ["The learned potential PET-OMat, first guess at the structure, which DFT may not use (15 atoms): 7 s on 4 vCPUs (Intel Xeon).", "r²SCAN single point, 5 runs (15 atoms): from 30 s (81 k-points, spin-polarised) to 56 s (648 k-points) on 4 vCPUs (Intel Xeon), summing to 3.4 min.", "r²SCAN relaxation (15 atoms, 320 k-points, 5 steps): 36 s on 4 vCPUs (AMD EPYC 9R45).", "r²SCAN single point with band energies (15 atoms, 320 k-points, bands at 140 k-points): 39 s on 4 vCPUs (AMD EPYC 9R45).", "Together these used 19 vCPU-minutes."]}}